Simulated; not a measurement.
{"title": "Selective deposition: H₂ [hydrogen] on what MoF₆ [molybdenum hexafluoride] leaves on amorphous MoO₃ with 4.1 OH per nm² (a model of molybdenum's native oxide)", "notation": "A star marks what is bound to the surface. Where an atom is called the face's, it may be the fragment's.", "series": [{"series": "Selective deposition: H₂ [hydrogen] on what MoF₆ [molybdenum hexafluoride] leaves on each surface", "what_changes": "the surface"}, {"series": "Selective deposition: H₂ [hydrogen] on what each precursor leaves on amorphous MoO₃ with 4.1 OH per nm² (a model of molybdenum's native oxide)", "what_changes": "the precursor"}, {"series": "Selective deposition: each co-reactant on what MoF₆ [molybdenum hexafluoride] leaves on amorphous MoO₃ with 4.1 OH per nm² (a model of molybdenum's native oxide)", "what_changes": "the co-reactant"}], "method": {"slab": "The slab is a free film of fixed area, which a learned potential quenched from the melt, gave three split water molecules on top, and annealed. r²SCAN+rVV10 then relaxed it, and found no lower form in three anneals of 2 ps from 600 K. Its lower part is held, and its back is bare. It carries the product of the fastest first reaction that was found, O–H* + MoF₆ → O–MoF₅* + HF. For this record DFT relaxed all but the 43 held atoms of the slab's 110 (Mo₂₅H₅O₇₅F₅), in a periodic cell of 13.00 by 13.00 Å at 120° (1.46 nm²) that is 30 Å high.", "dft": "Plane-wave PAW DFT in our DFT code, with a cutoff of 570 eV (around which the plane waves fade out), the Γ point alone, Gaussian smearing of 0.01 eV and a dipole correction. Each gas is one molecule in a box, at the same cutoff. Structures were converged on r²SCAN+rVV10's own forces, to 0.03 eV/Å unless a doubt says otherwise, by our optimiser, in which a learned potential only chooses the next point. Each energy is then a single point with a search for lower electronic states, magnetic ones included. The values in HSE06-D3(BJ), optB88-vdW, rev-vdW-DF2 and ωB97M-V are such single points on r²SCAN+rVV10's structures, and not those methods' own minima or saddles. VASP 6.6.1 repeated r²SCAN+rVV10's single points, with its own PAW datasets and a cutoff of 600 eV.", "search_for_poses": "The bound state is the lowest unreacted one that the searches for reactions met, so only places near the reacting sites were tried.", "search_for_reactions": "The sorts of reaction were chosen by rule, from the molecule's groups and the face's sites. Each was searched with the potential PET-MAD (PET-MAD-S 1.6, learned from r²SCAN without spin), with D3(BJ) added, from many docked starts at a few sites of each kind, by climbing from half-made bonds and by driving them. A second search with a learned potential proposed further paths. DFT followed the likeliest paths of the likeliest sorts, going by their tops and by how firmly their products are held. A product is its own path's, where one was joined, and a lower one may lie at another site. No barrier was searched for between the gas, the bound state and a path's own start. A lower path, or another reaction altogether, may exist.", "warnings": "The optimiser's points go through the program's interface for dynamics, which can warn of a trajectory's energy whenever the search jumps to an unrelated structure. A real change of electronic state at a given structure shows against its single point, and is then listed as a doubt.", "states": "All of these are r²SCAN+rVV10's, unless a key names another method. An atom's number is its place in the cell, and a bonded neighbour is any atom within about 1.3 times the sum of the covalent radii, which at a saddle can be a mere contact. An imaginary wavenumber is from DFT's curvature along a direction that the optimiser's model gave, so its size is a lower limit. A slab's gap and edges are those of the whole thin slab at its k-points, surface states and underside included, so they aren't the material's own. Where a molecule has no bound empty level, its LUMO is a state of its box. The dipole is the whole cell's, and is positive where its positive end is on top. Positions are those of the molecule and the atoms that hold it, with the vacuum along +z."}, "known_errors": ["This method's transition states missed our check against measurements: r²SCAN+rVV10 put 18 of 19, mostly of small molecules on silicon and metals, lower against the gas than experiments do, and was off by 0.38 eV on average (76% of their mean size, or 3.7 decades in a rate at 250 °C), and rev-vdW-DF2 by 0.30 eV (59%). A second check judged r²SCAN+rVV10's mean errors by pass marks that we fixed beforehand. Its measurements are mostly of small molecules, and its desorptions mostly of weakly bound ones, near 200 K. The 55 free-energy barriers to desorption from metals were 22% off, mostly too high, which passes, but is no better than guessing one value for all (rev-vdW-DF2 was 30% off, mostly too low, and misses). Without Au and Ag r²SCAN+rVV10's error is 32%, which would miss. The 31 on bare oxides and graphite were 18% off, which passes (rev-vdW-DF2 was 29% off, and misses). The 20 prefactors of desorption were 1.5 decades off, mostly too high, which only just passes, but is no better than guessing one value for all. The 16 free-energy barriers to a first reaction on metals were 26% off, mostly too low, which misses (rev-vdW-DF2 was 26% off, mostly too low, and misses). The 14 free-energy barriers to a layer's decomposition on metals were 51% off, mostly too high, which misses, and is no better than guessing one value for all (rev-vdW-DF2 was 50% off, and misses). The worst was four times too high, in a perfect layer that left its fragments no free site, and 3 more layers gave no value. The 10 chances that a precursor reacts at a collision were 4.2 decades off, too high in 8, which misses, and is no better than guessing one value for all (rev-vdW-DF2 was 4.0 decades off, too high in 8, and misses). About half of those references are our estimates from the dose that saturates a face, whereas the calculation is for its best site. The 12 chances that H₂ or CH₄ reacts at a collision with a metal were 1.6 decades off, too high in 12, which passes (rev-vdW-DF2 was 1.0 decades off, too high in 10, and passes). The 43 full layers' densities were 27% off, which misses. On metals the outcome was right for 42 of 43 molecules that react on heating, and 18 of 27 that leave whole, which misses. Another 5 of its slowest cases hadn't ended. No rate was checked for a precursor of Mo, Ru or Hf, on a native oxide, or for any precursor on a layer.", "In r²SCAN+rVV10, 39 bound states moved by 0.02 eV on average (1% of the binding), and by 0.2 eV at most. The tops of 34 fastest reactions moved by 0.11 eV (11% of the barrier): four were lower by 0.1 to 0.5 eV, and three were higher, the worst by 0.8 and 1.2 eV. Once a slower reaction's top fell by 0.5 eV, which made it the fastest. Both searches share their potentials and their rules for sites, so they can miss the same path.", "Outside the rates, energies are electronic ones, extrapolated to no smearing, with no zero-point, thermal or entropy terms and no spin–orbit coupling. They hold for this slab and coverage, and the slab's size wasn't varied for this case.", "The face is one ideal slab, without steps, defects or impurities other than any that its description names, and it carries one such molecule in each cell.", "These are calculated steps on ideal slabs, and no forecast of whether or where a film grows, even where the methods agree. A rule that we built on such steps called 22 of 50 published cases of selective deposition rightly (44%), where always saying “no selectivity” gets 25."], "binding": {"value": {"quantity": "adsorption energy, which is negative where it binds. With its sign turned it's the barrier to desorption, if none lies in the way of adsorption", "eV": {"r²SCAN+rVV10": -0.08, "HSE06-D3(BJ)": -0.08, "optB88-vdW": -0.11, "rev-vdW-DF2": -0.08, "ωB97M-V": -0.09, "r²SCAN+rVV10 in VASP": -0.08}, "agreement": "The slab's 5 methods with dispersion agree on the sign, and span 0.03 eV, about a value near zero."}, "held_by": "no bond or hydrogen bond, going by distances", "shortest_distances_Å": {"its H to the face's O": 2.85}, "states": {"the surface alone": {"bonded_neighbours_Å": {"O14": "Mo17 1.66", "O74": "Mo29 1.69"}, "bader_charges_e": {"O14": -0.71, "O74": -0.79}, "gap_eV": {"r²SCAN+rVV10": 1.89, "HSE06-D3(BJ)": 2.86}, "band_edges_from_the_vacuum_eV": {"r²SCAN+rVV10": {"highest_filled": -8.33, "lowest_empty": -6.45}, "HSE06-D3(BJ)": {"highest_filled": -9.13, "lowest_empty": -6.27}}, "dipole_e_Å": 0.28}, "the free molecule": {"bonded_neighbours_Å": {"H111": "H112 0.74", "H112": "H111 0.74"}, "bader_charges_e": {"H111": 0.0, "H112": 0.0}, "homo_lumo_gap_eV": {"r²SCAN+rVV10": 10.91, "HSE06-D3(BJ)": 11.49}}, "the bound molecule": {"bonded_neighbours_Å": {"O14": "Mo17 1.66", "O74": "Mo29 1.69", "H111": "H112 0.74", "H112": "H111 0.74"}, "bader_charges_e": {"O14": -0.71, "O74": -0.79, "H111": 0.0, "H112": 0.01, "sum over the atoms from the gas": 0.01}, "gap_eV": {"r²SCAN+rVV10": 1.88, "HSE06-D3(BJ)": 2.85}, "dipole_e_Å": 0.29}}, "vibrations": {"method": "r²SCAN+rVV10, harmonic, with imaginary wavenumbers written as negative", "moving_atoms": "H2", "zero_point_energy_less_the_reactants_eV": 0.05, "wavenumbers_per_cm": [4389, 242, 173, 133, 120, 100]}, "positions_Å": "O14 -1.08 8.13 17.00; Mo17 -2.45 8.35 16.07; Mo29 1.95 7.02 13.24; O74 1.47 5.52 13.85; H111 1.52 5.72 16.72; H112 1.09 6.29 16.92"}, "notes_on_the_binding": ["HSE06-D3(BJ)'s values are less sure, since the program warned of the surface alone and the bound molecule (dispersion reference change)."], "reactions": [{"sort": "transfer of its hydrogen to the fragment's F", "equation": "MoF₅* + H₂ → MoHF₄* + HF", "outcome": "DFT joined no sound path from the reactants to the product. Nor did it find a saddle near the proposed top.", "values": [{"quantity": "barrier, from the bound molecule to the constrained top", "eV": {"r²SCAN+rVV10": 1.48, "HSE06-D3(BJ)": 1.56, "optB88-vdW": 1.63, "rev-vdW-DF2": 1.57, "ωB97M-V": 1.61, "r²SCAN+rVV10 in VASP": 1.48}, "agreement": "The slab's 5 methods with dispersion span 0.15 eV, or 10% of r²SCAN+rVV10's value."}, {"quantity": "energy of the constrained top, from the reactants apart", "eV": {"r²SCAN+rVV10": 1.41, "HSE06-D3(BJ)": 1.48, "optB88-vdW": 1.52, "rev-vdW-DF2": 1.49, "ωB97M-V": 1.52, "r²SCAN+rVV10 in VASP": 1.41}, "agreement": "The slab's 5 methods with dispersion agree on the sign, and span 0.11 eV, or 8% of r²SCAN+rVV10's value."}, {"quantity": "reaction energy with the by-product in the gas, from the reactants apart", "eV": {"r²SCAN+rVV10": 1.21, "HSE06-D3(BJ)": 0.85, "optB88-vdW": 1.29, "rev-vdW-DF2": 1.22, "ωB97M-V": 0.88, "r²SCAN+rVV10 in VASP": 1.21}, "agreement": "The slab's 5 methods with dispersion agree on the sign, and span 0.44 eV, or 36% of r²SCAN+rVV10's value."}], "notes": ["HSE06-D3(BJ)'s values are less sure, since the program warned of the surface before the step, the adsorbed complex, the surface after the step and the constrained top (dispersion reference change)."], "states": [{"state": "the constrained top", "lengths_Å": {"H112–F109": 1.23, "Mo105–H111": 1.91, "H111–H112": 0.93, "Mo105–F109": 2.13}, "bonded_neighbours_Å": {"Mo105": "O38 1.77, F107 1.84, F108 1.85, F110 1.86, F106 1.94, F109 2.13, H111 1.91, H112 2.00", "F109": "H112 1.23, Mo105 2.13", "H111": "H112 0.93, Mo105 1.91", "H112": "H111 0.93, F109 1.23, Mo105 2.00"}, "bader_charges_e": {"Mo105": 3.02, "F109": -0.63, "H111": -0.25, "H112": 0.43}, "gap_eV": {"r²SCAN+rVV10": 2.0, "HSE06-D3(BJ)": 3.0}, "dipole_e_Å": 0.27}, {"state": "the surface after the step", "is": "a minimum", "lengths_Å": {"Mo105–H111": 1.67}, "bonded_neighbours_Å": {"Mo105": "H111 1.67, O38 1.79, F107 1.84, F108 1.84, F110 1.89, F106 1.95", "H111": "Mo105 1.67"}, "bader_charges_e": {"Mo105": 2.82, "H111": -0.14}, "gap_eV": {"r²SCAN+rVV10": 2.0, "HSE06-D3(BJ)": 3.02}, "band_edges_from_the_vacuum_eV": {"r²SCAN+rVV10": {"highest_filled": -8.27, "lowest_empty": -6.28}, "HSE06-D3(BJ)": {"highest_filled": -9.04, "lowest_empty": -6.02}}, "dipole_e_Å": 0.34}], "positions_Å": {"the constrained top": "Mo105 5.43 7.92 18.34; F109 4.62 7.14 16.54; H111 3.61 7.36 18.35; H112 3.81 7.16 17.46", "the surface after the step": "O38 4.76 9.18 17.31; Mo105 5.90 8.60 18.55; F106 6.84 7.81 17.03; F107 5.69 10.13 19.54; F108 5.93 6.82 19.05; F110 7.65 8.74 19.26; H111 4.51 8.29 19.42"}}], "rates": {"about": "Rates are by transition-state theory, from each named method's energies on r²SCAN+rVV10's structures, with a value for each temperature. The spread is the range of the methods' logarithms. rev-vdW-DF2 and optB88-vdW are close kin, so their agreement shows little. Gases are ideal, with their translation, rigid rotation, symmetry number and spin. Calculated vibrations are r²SCAN+rVV10's harmonic ones, of the whole molecule and of the surface's light atoms that it engages. A small imaginary one counts as real, and any under 50 cm⁻¹ is raised to that. Estimated vibrations come from a rule of ours, which turns a gas's rigid motions into soft vibrations and is fitted to calculated ones, so their prefactors are only typical ones. On 919 calculated states, most of them outside that fit, it misses the free energy's thermal part by 12% on average (about 13-fold in a rate at 280 °C), and by far more with bulky ligands, so it's shifted to match a like calculated state where there is one. Where H₂ meets a precursor's fragment, the estimate for a top or an added product is instead the median of the like calculated ones, which misses those by 7% on average. Every site is taken to cover 0.2 nm², to match the calculated one, to ignore its neighbours and to trap each molecule that strikes it while it's empty. Desorption follows from that by detailed balance. “At once” marks a constant over kT/h, about 10¹³ s⁻¹, where this theory fails and no spread is given. A reaction's rate is how fast an unreacted site is converted for good, if that were its only reaction. A product can fall back until its by-product leaves, or until a further step uses it up, which is assumed to take a second. Only the time that a site spends unreacted is counted, so a rate can exceed that step's. The rate includes the wait for a molecule, so it can't exceed the collisions, and methods that all reach that limit may still differ on the barrier. Tunnelling, other conformers and a weakly bound molecule's free gliding are left out, so the spread isn't the whole error. These are single steps on an ideal face, and not rates of growth.", "celsius": [150, 250, 350, 450], "log10_collisions_with_a_site_per_second": [5.3, 5.2, 5.2, 5.1], "the_whole_molecule": {"vibrations": "calculated", "entropy_of_adsorption_J_per_mol_K_at_250_C_and_1_bar": -67, "desorption": {"log10_prefactor_per_second_at_250_C": 12.5, "arrhenius_activation_energy_eV_at_250_C": {"optB88-vdW": 0.02}, "log10_rate_constant_per_second": {"r²SCAN+rVV10": [12.7, 12.6, 12.6, 12.6], "rev-vdW-DF2": [12.6, 12.6, 12.6, 12.5], "optB88-vdW": [12.2, 12.3, 12.3, 12.3], "HSE06-D3(BJ)": [12.6, 12.6, 12.5, 12.5], "ωB97M-V": [12.5, 12.5, 12.5, 12.5], "spread": [0.5, 0.3, 0.3, 0.3]}}, "log10_share_of_sites_taken_if_it_did_not_react": {"r²SCAN+rVV10": [-7.4, -7.4, -7.4, -7.4], "rev-vdW-DF2": [-7.3, -7.4, -7.4, -7.4], "optB88-vdW": [-6.9, -7.1, -7.1, -7.1], "HSE06-D3(BJ)": [-7.3, -7.3, -7.4, -7.4], "ωB97M-V": [-7.3, -7.3, -7.4, -7.4], "spread": [0.5, 0.3, 0.3, 0.3]}}, "reactions": [{"equation": "MoF₅* + H₂ → MoHF₄* + HF", "note": "A constrained structure stands in for its transition state, so its rate is rough.", "vibrations": "calculated and estimated", "over_its_transition_state_from_the_bound_molecule": {"arrhenius_activation_energy_eV_at_250_C": {"r²SCAN+rVV10": 1.45, "rev-vdW-DF2": 1.55, "optB88-vdW": 1.61, "HSE06-D3(BJ)": 1.54, "ωB97M-V": 1.58}, "log10_rate_constant_per_second": {"r²SCAN+rVV10": [-7.3, -4.0, -1.7, -0.1], "rev-vdW-DF2": [-8.4, -4.9, -2.5, -0.8], "optB88-vdW": [-9.1, -5.5, -3.0, -1.2], "HSE06-D3(BJ)": [-8.3, -4.8, -2.4, -0.7], "ωB97M-V": [-8.8, -5.2, -2.7, -1.0], "spread": [1.8, 1.5, 1.3, 1.1]}}, "log10_chance_that_a_colliding_molecule_reacts_before_it_leaves": {"r²SCAN+rVV10": [-19.9, -16.6, -14.3, -12.7], "rev-vdW-DF2": [-21.0, -17.5, -15.0, -13.3], "optB88-vdW": [-21.3, -17.7, -15.3, -13.5], "HSE06-D3(BJ)": [-20.8, -17.3, -14.9, -13.2], "ωB97M-V": [-21.3, -17.7, -15.3, -13.5], "spread": [1.4, 1.1, 1.0, 0.8]}, "log10_rate_per_site_per_second": {"r²SCAN+rVV10": [-14.7, -11.4, -9.2, -7.5], "rev-vdW-DF2": [-15.7, -12.3, -9.9, -8.1], "optB88-vdW": [-16.1, -12.5, -10.1, -8.3], "HSE06-D3(BJ)": [-15.6, -12.1, -9.8, -8.0], "ωB97M-V": [-16.1, -12.5, -10.1, -8.3], "spread": [1.4, 1.1, 0.9, 0.8]}}]}, "run_times": ["r²SCAN+rVV10 relaxation in our DFT code, with the learned potential PET-MAD choosing the steps, 6 runs (110 to 112 atoms): 338 to 1,167 s each on 16 vCPUs (AMD EPYC, Intel Xeon).", "r²SCAN+rVV10 single point in our DFT code, with a search for lower electronic states, 7 runs (110 to 112 atoms): 256 to 639 s each on 16 vCPUs (AMD EPYC, Intel Xeon).", "r²SCAN+rVV10 relaxation of a molecule in our DFT code, with the learned potential PET-MAD choosing the steps, 2 runs (2 atoms): 11 to 19 s each on 8 vCPUs (AMD EPYC).", "r²SCAN+rVV10 single point of a molecule in our DFT code, with a search for lower electronic states, 2 runs (2 atoms): 14 to 19 s each on 8 vCPUs (AMD EPYC).", "search for the step's paths with the learned potential PET-MAD and D3(BJ) (112 atoms): 2,322 s on 16 vCPUs (AMD EPYC).", "first guesses at the step's saddles with the learned potential PET-MAD and D3(BJ) (112 atoms): 363 s on 16 vCPUs (AMD EPYC).", "searches for saddles and their ends with a learned potential, and not DFT, 3 runs (112 atoms): 34 to 81 s each on one shared H100.", "checks of the proposed structures with the learned potential PET-MAD and D3(BJ) (112 atoms): 570 s on 8 vCPUs (AMD EPYC).", "r²SCAN+rVV10 search for saddles and their ends in our DFT code, with the learned potential PET-MAD choosing the steps (112 atoms): 5,896 s on 32 vCPUs (AMD EPYC).", "search for the lowest product with the learned potential PET-MAD and D3(BJ) (112 atoms): 575 s on 16 vCPUs (Intel Xeon).", "r²SCAN+rVV10 search near a path's top in our DFT code, with the learned potential PET-MAD choosing the steps (112 atoms): 1,670 s on 16 vCPUs (Intel Xeon).", "rev-vdW-DF2 single point in our DFT code, with a search for lower electronic states, 4 runs (110 to 112 atoms): 77 to 166 s each on 16 vCPUs (Intel Xeon).", "optB88-vdW single point in our DFT code, with a search for lower electronic states, 4 runs (110 to 112 atoms): 44 to 122 s each on 16 vCPUs (AMD EPYC, Intel Xeon).", "HSE06-D3(BJ) single point in our DFT code, with a search for lower electronic states, 4 runs (110 to 112 atoms): 536 to 1,320 s each on 16 vCPUs (AMD EPYC, Intel Xeon).", "ωB97M-V single point in our DFT code, with a search for lower electronic states, 4 runs (110 to 112 atoms): 1,876 to 6,375 s each on 16 vCPUs (AMD EPYC, Intel Xeon).", "anneals by molecular dynamics, and relaxations with a learned potential, and not DFT (110 atoms): 48 s on one shared H100.", "rev-vdW-DF2 single point of a molecule in our DFT code, with a search for lower electronic states, 2 runs (2 atoms): 11 to 23 s each on 8 vCPUs (AMD EPYC).", "optB88-vdW single point of a molecule in our DFT code, with a search for lower electronic states, 2 runs (2 atoms): 9 to 24 s each on 8 vCPUs (AMD EPYC).", "HSE06-D3(BJ) single point of a molecule in our DFT code, with a search for lower electronic states, 2 runs (2 atoms): 13 to 29 s each on 8 vCPUs (AMD EPYC).", "ωB97M-V single point of a molecule in our DFT code, with a search for lower electronic states, 2 runs (2 atoms): 33 to 63 s each on 8 vCPUs (AMD EPYC).", "r²SCAN+rVV10 force constants by finite differences in our DFT code, 3 runs (110 to 112 atoms): 145 to 576 s each on 16 vCPUs (AMD EPYC, Intel Xeon).", "r²SCAN+rVV10 force constants by finite differences in our DFT code, 2 runs (2 atoms): 23 to 52 s each on 8 vCPUs (AMD EPYC)."]}